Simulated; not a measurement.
{"series": "Loss of Me from MO2Me2 as a radical, in the gas", "what_changes": "the central atom, M", "about": "These values are gathered from the members' own records, and the series may have further members that aren't given here. A pair of members is compared in the methods that have both. The methods disagree on it if two put it in opposite orders, each by more than any stated margin, and it's otherwise too close to tell if one is within that margin. Signs are counted likewise. A percentage is null where the mean size is within the margin. Agreement between methods doesn't show that they're right.", "quantities": [{"quantity": "the reaction's enthalpy at 298 K, in kJ/mol", "methods_and_checks": ["Single points, in Gaussian bases, on PBE0-D3(BJ) structures, with shared vibrational and spin–orbit terms. CCSD(T) is in a triple-zeta basis, with MP2's correction to quadruple zeta. A member may never have been made. The check that follows covers only the members that are marked as within it. On 30 measured transition metals' bond enthalpies (nearly all to F, Cl or methyl, and none of them to Zr or Hf), ωB97M-V is off by a mean of 18 kJ/mol (4.8%), and passes the marks that were set beforehand."], "members": [{"member": "CrO2Me2", "note": "It's within the check. CCSD(T) is unsure for CrO2Me, whose T1 diagnostic is 0.048. The DFT code warned of CrO2Me in CCSD(T) (failed full ci check), so that method's value is less sure.", "ωB97M-V": 219.7, "PBE0-D3(BJ)": 219.3, "r²SCAN-D4": 239.0, "ωB97M(2)": 270.4, "CCSD(T)": 244.5}, {"member": "WO2Me2", "note": "It's within the check.", "ωB97M-V": 342.6, "PBE0-D3(BJ)": 339.6, "r²SCAN-D4": 329.4, "ωB97M(2)": 346.9, "CCSD(T)": 338.9}], "agreement": {"margin": 4.0, "all methods": {"on_each_member's_sign": {"agree": 2, "disagree": 0}, "on_each_pair's_order": {"agree": 1, "disagree": 0}}, "PBE0-D3(BJ) against ωB97M-V": {"on_each_member's_sign": {"agree": 2, "disagree": 0}, "on_each_pair's_order": {"agree": 1, "disagree": 0}, "mean_difference": -1.7, "mean_absolute_difference_as_percent_of_the_mean_size": 0.6, "mean_absolute_difference_in_changes_between_members_as_percent_of_their_mean_size": 2.1}, "r²SCAN-D4 against ωB97M-V": {"on_each_member's_sign": {"agree": 2, "disagree": 0}, "on_each_pair's_order": {"agree": 1, "disagree": 0}, "mean_difference": 3.05, "mean_absolute_difference_as_percent_of_the_mean_size": 5.8, "mean_absolute_difference_in_changes_between_members_as_percent_of_their_mean_size": 26.4}, "ωB97M(2) against ωB97M-V": {"on_each_member's_sign": {"agree": 2, "disagree": 0}, "on_each_pair's_order": {"agree": 1, "disagree": 0}, "mean_difference": 27.5, "mean_absolute_difference_as_percent_of_the_mean_size": 9.8, "mean_absolute_difference_in_changes_between_members_as_percent_of_their_mean_size": 37.8}, "CCSD(T) against ωB97M-V": {"on_each_member's_sign": {"agree": 2, "disagree": 0}, "on_each_pair's_order": {"agree": 1, "disagree": 0}, "mean_difference": 10.5, "mean_absolute_difference_as_percent_of_the_mean_size": 5.1, "mean_absolute_difference_in_changes_between_members_as_percent_of_their_mean_size": 23.2}}}, {"quantity": "the length of the bond that breaks, in Å", "methods_and_checks": ["Relaxed in PBE0-D3(BJ), in the DFT code. On 33 measured gas-phase bond lengths, PBE0-D3(BJ) is off by a mean of 0.009 Å (0.5%), and passes the marks that were set beforehand."], "members": [{"member": "CrO2Me2", "PBE0-D3(BJ)": 1.959}, {"member": "WO2Me2", "PBE0-D3(BJ)": 2.099}]}]}